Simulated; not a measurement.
{"formula": "Li0.5Ag0.5TaO3", "space_group": "R3c", "property": "random alloy", "of": {"alloy": "Li1-xAgxTaO3", "x": 0.5}, "method": {"name": "r²SCAN on a special quasirandom cell of 120 atoms, at 0 K and without the entropy of mixing; the gap is HSE06's without spin–orbit coupling, self-consistent on one k-point, plus what a dense mesh adds in the end members, and with degenerate band edges averaged", "program": "The DFT code, and icet 4.0 for the arrangement", "known_error": "In our tests on 25 oxides of early transition metals to which it gave 2 to 4 eV, HSE06 missed the measured gap, mostly an edge of absorption, by 0.4 eV on average, and was usually too wide."}, "notes": ["The gap with spin–orbit coupling is HSE06's, less the 0.05 eV that the coupling takes from the end members' gaps in r²SCAN, in proportion.", "The distances are means over each shared site's 6 nearest atoms.", "The formation energy is relative to bcc Li, fcc Ag, bcc Ta and O₂ molecules.", "Our list of phases has no other structure of this formula, so none was compared.", "Coordinates of k are in the reciprocal axes of the conventional cell."], "caution": "Some of these results are doubtful; see the notes after them.", "structure": {"cell": {"a": 5.382, "c": 13.824}, "sites": [[{"Li": 0.5, "Ag": 0.5}, "6a", 0, 0, 0], ["Ta", "6a", 0, 0, 0.2337], ["O", "18b", 0.085, 0.3389, 0.3059]], "relaxed_in": "r²SCAN", "starting_structure": "one between the relaxed LiTaO3 and AgTaO3, both begun in the structure of LiTaO3, which is a measured one from the Crystallography Open Database"}, "values": {"band_gap_eV": 3.92, "band_gap_with_spin_orbit_eV": 3.87, "gap_type": null, "bowing_at_this_x_eV": null, "end_members_gaps_in_this_structure_eV": {"LiTaO3": 5.43}, "mixing_energy_meV_per_atom": 26.3, "interaction_parameter_eV_per_shared_site": 0.526, "formation_energy_eV_per_atom": -2.563, "density_g_per_cm3": 8.23, "volume_Å3_per_atom": 11.56, "volume_above_vegards_law_percent": 2.3, "mean_nearest_neighbour_distances_Å": {"Li–O": 2.25, "Ag–O": 2.54}}, "ground_state": {"method": "r²SCAN", "program": "dft", "energy_above_hull_meV_per_atom": 26}, "notes_on_the_results": {"notes": ["The valence top has only 23% of its weight near k = (0.53, 0, 0.11), unlike an end member's, so the gap counts as neither direct nor indirect. It may be narrower in a larger cell.", "The bowing has no value, since the end members' structures differ too much. Taken as they stand, the gaps would give 2.60 eV.", "That figure is of the gap from near k = (0.53, 0, 0.11) to zone-boundary point k = (0, 0.5, 1), which is 5.68 eV in LiTaO3 and 3.45 in AgTaO3.", "In the form that it relaxes to, AgTaO3 has a gap of 3.45 eV.", "AgTaO3 relaxes far from this structure, into space group R-3c, and the mixing energy and Vegard's law are taken from that form.", "The structure is the supercell's average, in LiTaO3's symmetry, and the atoms lie up to 0.39 Å from its sites. A learned potential took the relaxation's first steps, and DFT finished it."]}, "run_times": {"this_property": ["r²SCAN single point, 7 runs (10 atoms): from 5 s (432 k-points) to 10 s (96 k-points) on 4 vCPUs, summing to 51 s.", "r²SCAN relaxation, 4 runs (10 atoms): from 4 s (108 k-points, 5 steps) to 12 s (108 k-points, 6 steps) on 4 vCPUs (AMD EPYC), summing to 34 s.", "r²SCAN relaxation, 2 runs: 6 s (10 atoms, 7×7×7 k-mesh, 2 steps) and 72 s (120 atoms, 2×2×2 k-mesh, 5 steps) on 16 vCPUs (AMD EPYC).", "r²SCAN single point with band energies, 7 runs (10 atoms): from 6 s (12 k-points, bands at 6 k-points) to 17 s (108 k-points, bands at 66 k-points) on 4 vCPUs, summing to 67 s.", "r²SCAN single point with band energies (120 atoms, 1 k-point, bands at 25 k-points): 2.3 min on 16 vCPUs (AMD EPYC).", "r²SCAN+SOC single point with band energies, 3 runs (10 atoms): from 9 s to 15 s (both of those: 12 k-points, bands at 6 k-points) on 4 vCPUs, summing to 35 s.", "r²SCAN+SOC single point with band energies (10 atoms, 4×4×4 k-mesh, with a search for the band edges over many further k-points): 6 s on 16 vCPUs (AMD EPYC).", "The learned potential PET-MAD, first guess at the structure, which DFT may not use (10 atoms): 18 s on 4 vCPUs (AMD EPYC).", "The learned potential PET-MAD, relaxations of the shaken end members, with the choice of their supercell (120 atoms): 76 s on 4 vCPUs (AMD EPYC).", "HSE06 single point with band energies, 4 runs (10 atoms, bands at 6 k-points): from 12 s (12 k-points) to 20 s (4×4×4 k-mesh) on 16 vCPUs (AMD EPYC), summing to 60 s.", "icet and the learned potential PET-MAD, search for a special quasirandom structure, and its relaxation to start DFT from (120 atoms): 1.7 min on 4 vCPUs (AMD EPYC).", "HSE06 single point with unfolded bands (120 atoms, 1 k-point, bands at 6 k-points): 33 min on 16 vCPUs (AMD EPYC).", "Together these used 10 vCPU-hours.", "Of these, the runs added for a random alloy's supercell (methods run: r²SCAN, a learned potential, HSE06, r²SCAN+SOC) used 10 vCPU-hours.", "A calculation may also rest on runs that weren't added for it.", "Its runs, timed or not, include those on its pure end members."]}}